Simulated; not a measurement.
{"formula": "Pb7Br2F12", "space_group": "P-6", "property": "orbital make-up of the electronic states", "method": {"name": "r²SCAN, with Löwdin's projections of the states", "program": "our DFT code", "known_error": "In our tests on 61 crystals, our DFT code and VASP agreed within 0.05 eV on a centre and 1 point on a share nine times in ten, but another choice of orbitals often changes a share by 10 to 60% of itself, and typically moves a centre by 0.1 eV, or by 0.3 for an early metal's d and 0.7 for a metal's p."}, "notes": ["Our DFT code projects the states on free atoms' orbitals, made orthogonal by Löwdin's method, and our own script averages over energy, so counts and shares are approximate.", "A shell's centre is the mean energy of the middle 80% of its filled states, over all its element's atoms, and its marks are the means around their 10% and 90% points. Its count includes its share of the bonds, so a formally empty shell has one too.", "What a shell has below the lowest energy that is counted, as in the 2s bands of N, O and F, is left out, so its count can be short.", "Energies are from the valence-band top, and states are counted down to −12 eV, or −17 for Pb 6s. A shell may have gaps between its marks, so its centre is a mean and needn't be a level. Weight in a distant band can pull a mark far out, and the centre too.", "The shares of the highest filled and the lowest empty state are means over any states that are degenerate with them. Those within 0.3 eV can differ, since a flatter band nearby can outweigh that state.", "The rest of the states lies in shells that aren't named, such as most elements' outer s, or in no orbital, as between the atoms.", "These states are calculated without spin–orbit coupling, which would split Br 4p and Pb 6p.", "The remaining notes are on the crystal's structure and ground state.", "Without spin–orbit coupling, the gap in r²SCAN of a halide of Tl or Pb is typically about 10% too narrow.", "With spin–orbit coupling a gap in r²SCAN is usually too narrow, so it needn't be nearer the real one than the gap without."], "structure": {"cell": {"a": 10.349, "c": 4.011}, "sites": [["Pb", "1a", 0, 0, 0], ["Pb", "3j", 0.4099, 0.0993, 0], ["Pb", "3k", 0.1062, 0.7133, 0.5], ["Br", "1c", "1/3", "2/3", 0], ["Br", "1f", "2/3", "1/3", 0.5], ["F", "3j", 0.1165, 0.276, 0], ["F", "3j", 0.4337, 0.3852, 0], ["F", "3k", 0.0402, 0.4247, 0.5], ["F", "3k", 0.2049, 0.1267, 0.5]], "relaxed_in": "r²SCAN", "starting_structure": "a measured one from the Crystallography Open Database"}, "values": {"filled_shells": {"Pb 6s": {"electrons_per_atom": 1.9, "centre_eV": -4.89, "lower_mark_eV": -6.8, "upper_mark_eV": -0.4}, "Pb 6p": {"electrons_per_atom": 0.7, "centre_eV": -3.34, "lower_mark_eV": -4.2, "upper_mark_eV": -1.4}, "Br 4p": {"electrons_per_atom": 5.4, "centre_eV": -0.87, "lower_mark_eV": -2.9, "upper_mark_eV": -0.2}, "F 2p": {"electrons_per_atom": 5.6, "centre_eV": -2.89, "lower_mark_eV": -4.7, "upper_mark_eV": -1.5}}, "shares_within_0.3_eV_of_the_valence_band_top_percent": {"Br 4p": 55, "F 2p": 22, "Pb 6s": 20, "Pb 6p": 2, "the rest": 1}, "shares_within_0.3_eV_of_the_conduction_band_bottom_percent": {"Pb 6p": 78, "F 2p": 8, "Pb 6s": 2, "Br 4p": 1, "the rest": 11}, "shares_of_the_highest_filled_state_percent": {"Br 4p": 35, "F 2p": 34, "Pb 6s": 30, "Pb 6p": 1, "the rest": 1}, "shares_of_the_lowest_empty_state_percent": {"Pb 6p": 77, "F 2p": 9, "Br 4p": 1, "Pb 6s": 1, "the rest": 12}}, "ground_state": {"method": "r²SCAN", "program": "our DFT code", "energy_above_hull_meV_per_atom": 0, "magnetic_order": "none"}, "run_times": {"this_property": ["Our DFT code, r²SCAN single point with density of states (21 atoms, 54 k-points, 686-point k-mesh for the density of states): 38 s on 16 vCPUs (AMD EPYC)."]}}